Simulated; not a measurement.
{"formula": "ThS", "space_group": "Fm-3m", "property": "relaxed structure and ground state", "method": {"name": "LAK", "program": "VASP 6.6.1", "in_general": "The crystal is relaxed with density functional theory in VASP, a plane-wave PAW code, using LAK, a meta-GGA functional, with spin. DFT starts from a learned potential's guess (PET-MAD or PET-OMat) where that lies near the starting structure, and from the starting structure too where the guess goes far. A few collinear magnetic orders are tried wherever a moment survives, and the relaxation keeps the starting symmetry unless such an order lowers it. All this is at 0 K, for perfectly ordered crystals, without zero-point energy, spin–orbit coupling, a Hubbard U or long-range dispersion forces. VASP gives the energies, forces and stresses, and our own optimiser moves the atoms and the cell, with the stress corrected for the finite cutoff."}, "notes": ["Thorium has no stable isotope, so this crystal is radioactive."], "values": {"volume_Å3_per_atom": 24.27, "density_g_per_cm3": 9.03, "formation_energy_eV_per_atom": -1.937, "band_gap_eV": 0.0, "magnetic_order": "none"}, "structure": {"cell": {"a": 5.791}, "sites": [["Th", "4a", 0, 0, 0], ["S", "4b", 0.5, 0.5, 0.5]], "relaxed_in": "LAK", "starting_structure": "a measured one from the Crystallography Open Database", "before_relaxation": {"space_group": "Fm-3m", "cell": {"a": 5.671}, "sites": [["Th", "4a", 0, 0, 0], ["S", "4b", 0.5, 0.5, 0.5]]}}, "measured": ["Measured at an unlisted temperature: a = 5.671 Å (Lovell et al., Journal of Nuclear Materials 39, 303, 1971; COD 1538652). The relaxed volume is 6.5% larger."], "notes_on_the_results": {"notes": ["Relaxed ThS: space group Fm-3m, 2 atoms in the primitive cell, 24.27 Å³ per atom, 9.03 g/cm³", "Neighbours: Th has 6 S at 2.90 Å [ThS₆ octahedron]. S has 6 Th at 2.90 Å.", "Formation energy: −1.937 eV per atom, from fcc Th (space group Fm-3m) and orthorhombic S₈ (space group Fddd).", "Magnetism: no moments. No lower state came from starting with parallel spins. The first, coarse run had moments, which died in the relaxation.", "Band gap (LAK): none, so it is a metal. The density of states at the Fermi level, averaged over about 0.1 eV, is 0.69 per eV per atom."]}, "run_times": {"this_calculation": ["VASP, LAK single point, 3 runs (2 atoms, light settings): from 17 s (9×9×9 k-mesh) to 31 s (9×9×9 k-mesh, spin-polarised) on 4 vCPUs (Intel Xeon), summing to 76 s.", "The learned potential PET-OMat, finite-difference Hessian to precondition DFT's relaxation, 3 runs (2 atoms): 9 s each on 4 vCPUs (Intel Xeon), summing to 27 s.", "VASP, LAK relaxation, 3 runs (2 atoms, 3 steps): from 99 s (13×13×13 k-mesh) to 2.8 min (1,024 k-points, spin-polarised) on 4 vCPUs, summing to 6.7 min.", "VASP, LAK single point with band energies (2 atoms, 1,024 k-points, bands at 96 k-points): 1.8 min on 4 vCPUs (AMD EPYC).", "Together these used 41 vCPU-minutes."]}}